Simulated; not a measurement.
{"title": "F₂ breaking its F–F bond, on a free monolayer of MoS₂, with one top S in 16 missing", "sort": "an etchant's dissociation", "process": "chemical etching, by neutral molecules or atoms in a vacuum, with no ions, light or solvent", "equation": "the surface + F₂(g) → F (on 1 S) + F (on 3 Mo)", "notation": "A star marks an atom that is bound to the rest of the solid, a dot a dangling bond, and (g) one molecule or atom in the gas.", "surface": "a free monolayer of MoS₂, with one top S in 16 missing.", "molecules": ["F₂, fluorine"], "series": [{"series": "A molecule breaks one of its bonds on a bare surface (the surface: a free monolayer of MoS₂, with one top S in 16 missing)", "what_changes": "the etchant", "here": "F₂"}, {"series": "A molecule breaks one of its bonds on a bare surface (the etchant: F₂)", "what_changes": "the surface and its site", "here": "a free monolayer of MoS₂, with one top S in 16 missing"}], "method": {"slab": "The sheet has the bulk crystal's lattice, and one atom is held so that it can't drift. For this record DFT relaxed all but the 1 held atoms of the slab's 47 (Mo₁₆S₃₁), in a periodic cell of 12.69 by 12.69 Å at 120° (1.40 nm²) that is 20 Å high. The cell's sides and the held atoms' places were set beforehand, with our DFT code, another plane-wave PAW code.", "dft": "Plane-wave PAW DFT in VASP 6.6.1, with a cutoff of 500 eV, a 2×2 mesh of k-points shifted from Γ by 0.5 and 0.5 of a step, Gaussian smearing of 0.01 eV and a dipole correction. Each gas is one molecule in a box, at the same cutoff. The PAW datasets are VASP's F_GW_new, Mo_sv_GW and S_h, whose projectors are applied in real space on slabs. Structures were converged on r²SCAN+rVV10's own forces, to 0.03 eV/Å unless a doubt says otherwise, by our optimiser, in which a learned potential only chooses the next point. Each energy is then a single point from a fresh start, with its total moment held at a whole number. Where a closed shell on a slab had orbitals that polarise easily, or a narrow gap, a start with opposed moments was tried too, and a triplet if that won, if the gap was narrow or, in r²SCAN+rVV10, if one atom had filled and empty levels close together. A molecule with a small gap was tried at other total moments. Other methods began from r²SCAN+rVV10's moments, and on a slab kept an open shell's total. The lowest state is given, and that search can miss a lower one. The values in HSE06-D3(BJ), rev-vdW-DF2 and RPBE are such single points on r²SCAN+rVV10's structures, and not those methods' own minima or saddles. RPBE has no dispersion term, so can put a state that dispersion binds, as it does a large adsorbed molecule, far too high. Short launches in RPBE start each run, seed its spins, and print the charges of r²SCAN+rVV10's orbitals, which they then hold still. Their energies and forces, of which VASP can warn, aren't used. HSE06's exact exchange is on VASP's coarser grid (PRECFOCK = Fast), which by an estimate puts about 1% of such cases off by 0.02 to 0.05 eV, or over 10% of a small value.", "search": "Paths were searched with the potential PET-MAD (PET-MAD-S 1.6, learned from r²SCAN without spin), with D3(BJ) added. From 8 choices of reacting atoms it relaxed 80 poses with the bonds half made, tried to climb from 16 of them to saddles, and drove the bonds from 10 other starts, and found 10 paths, repeats included. The choices were of these sorts: with only F drawn to Mo; with F drawn to Mo and F to S; with F drawn to Mo and F to Mo. One of the lowest paths was then tried in DFT. A lower path, or another reaction altogether, may exist. Any barrier between the gas and the path's start wasn't searched for in DFT. Beside those counts, a second search from 40 new starts, with another learned potential, offered DFT no further path. The lowest product was sought from poses of the whole gas, and then by 214 relaxations in another learned potential, with the fragments set down at random sites or as in like cases' products. DFT relaxed 4 of the forms that those searches gave. The times that are listed leave out those searches' runs on the potentials.", "zero_point_terms": "They are harmonic, from the vibrations of 11 atoms at and around the reacting bonds, with all the others held. DFT's are from central differences of 0.03 Å, which soften the turning of an X–H, so that a free H₂'s or HF's reads up to about 200i cm⁻¹. "}, "known_errors": ["This sort of step hasn't been checked against measurements. Where 17 saddles from the same search were set against experiments, mostly for small molecules on silicon and metals, r²SCAN+rVV10's energy from the gas was off by 0.38 eV on average (70% of their mean size), and too low in 16. These checks, and any counts of repeated searches, are from calculations in our DFT code, another code. The quickest 26 of 28 steps that were searched afresh in both codes had the same sort of outcome, though in one a search found only a part of the path. Their r²SCAN+rVV10 barriers and other energies differed by a mean 0.018 eV (under 2%), and by at most 0.05 eV but for two reaction energies (0.13 and 0.28 eV), whose searches probably found different products. The other 2 weren't compared.", "In a random 44 steps with a whole barrier, a harder search from another seed moved that by a mean 0.04 eV (3%), and lowered no highest saddle by over 0.05 eV, but in two it found only a barrier 0.3 or 0.5 eV (5 or 48%) higher. Of eight with a partial or stray path, it lowered one by 1.05 eV (75% of those barriers' mean). Of 11 with no barrier, it gave a saddle in one. ", "Energies are electronic ones, extrapolated to no smearing, with no zero-point, thermal or entropy terms and no spin–orbit coupling. They hold for this slab and coverage, and the slab's size wasn't varied for this case."], "reacting_bonds": {"mechanism_searched": "One F–F bond parts. The halves were drawn towards open atoms of the surface, but are free to end anywhere, or to part further.", "site_and_mechanism": "with F drawn to Mo and F to S", "bonds_to_break": ["F48–F49"], "pairs_that_the_search_drew_together": ["Mo20–F48", "S45–F49"]}, "outcome": "No barrier was found along this path. DFT followed it downhill to the reacted state. It starts 0.24 eV below the reactants apart, with the gas's nearest atom 3.3 Å from one of the surface's. The lowest product found is F (on 1 Mo) + F (on 2 Mo).", "values": [{"quantity": "barrier from the path's start to its end", "definition": "No saddle was found, in r²SCAN+rVV10. The other methods didn't test that.", "eV": {"r²SCAN+rVV10": 0.0}}, {"quantity": "reaction energy", "definition": "The energy of the path's end less that of the reactants apart. It's negative where the step releases energy. The product is the minimum in which this path ends, and may not be the lowest.", "eV": {"r²SCAN+rVV10": -4.81, "HSE06-D3(BJ)": -4.31, "rev-vdW-DF2": -4.62, "RPBE": -3.78}, "agreement": "The slab's 3 methods with dispersion agree on the sign, and span 0.50 eV, or 10% of r²SCAN+rVV10's value. RPBE, without dispersion, has the same sign as r²SCAN+rVV10.", "zero_point_term_to_add_eV": {"r²SCAN+rVV10": 0.03}}, {"quantity": "reaction energy to the lowest product found", "definition": "The energy of the same bond's splitting, to the lowest product of a separate search over sites and conformers, which a learned potential proposed and DFT relaxed. No path to that product was calculated. This case's series take this value. In it F48 is bonded to Mo20 and Mo32; F49 is bonded to Mo31. r²SCAN+rVV10 chose that product, and in RPBE the record's other one is lower.", "eV": {"r²SCAN+rVV10": -5.13, "HSE06-D3(BJ)": -4.81, "rev-vdW-DF2": -4.79, "RPBE": -3.68}, "agreement": "The slab's 3 methods with dispersion agree on the sign, and span 0.34 eV, or 7% of r²SCAN+rVV10's value. RPBE, without dispersion, has the same sign as r²SCAN+rVV10."}], "states": {"about": "All of these are r²SCAN+rVV10's, unless a key names another method. An atom's number is its place in the cell, and a bonded neighbour is any atom within about 1.3 times the sum of the covalent radii, which at a saddle can be a mere contact. Energies count from the surface before the step, with any arriving gas far away. A slab's gap and edges are those of the whole thin slab at its k-points, surface states and underside included, so they aren't the material's own. Those points omit Γ, so they can overstate even the slab's gap, and serve only to compare states. Where a molecule has no bound empty level, its LUMO is a state of its box. The dipole is the whole cell's, and is positive where its positive end is on top. Bader's charges are from VASP's smooth valence density, in basins that critic2 found, and in tests lay up to 0.23 e from those of our DFT code (about 6% of Si's, and 10% of H's). ", "in_order": [{"state": "the surface before the step", "is": "a minimum", "bonded_neighbours_Å": {"Mo20": "S16 2.37, S4 2.39, S1 2.39, S33 2.39, S36 2.39", "S45": "Mo17 2.39, Mo32 2.39, Mo29 2.43"}, "bader_charges_e": {"Mo20": 1.14, "S45": -0.67}, "gap_eV": {"r²SCAN+rVV10": 1.22, "HSE06-D3(BJ)": 1.68}, "band_edges_from_the_vacuum_eV": {"r²SCAN+rVV10": {"highest_filled": -6.07, "lowest_empty": -4.85}, "HSE06-D3(BJ)": {"highest_filled": -6.28, "lowest_empty": -4.6}}, "dipole_e_Å": 0.0}, {"state": "the arriving gas", "is": "a molecule of F₂", "lengths_Å": {"F48–F49": 1.4}, "bonded_neighbours_Å": {"F48": "F49 1.40", "F49": "F48 1.40"}, "bader_charges_e": {"F48": 0.0, "F49": 0.0}, "homo_lumo_gap_eV": {"r²SCAN+rVV10": 4.66, "HSE06-D3(BJ)": 7.13}}, {"state": "the path's start", "is": "no minimum, but the point from which DFT's free relaxation began, as the potential's search placed it", "energy_eV": -0.24, "lengths_Å": {"F48–F49": 1.46, "Mo20–F48": 3.79, "S45–F49": 3.8}}, {"state": "the path's end", "is": "a minimum", "energy_eV": -4.81, "lengths_Å": {"F48–F49": 2.52, "Mo20–F48": 2.19, "S45–F49": 2.08}, "bonded_neighbours_Å": {"Mo20": "F48 2.19, S1 2.38, S4 2.38, S36 2.39, S33 2.39, S16 2.40", "S45": "F49 2.08, Mo32 2.38, Mo17 2.40, Mo29 2.49", "F48": "Mo31 2.15, Mo20 2.19, Mo32 2.21", "F49": "S45 2.08"}, "bader_charges_e": {"Mo20": 1.36, "S45": -0.35, "F48": -0.69, "F49": -0.65, "sum over the atoms from the gas": -1.33}, "gap_eV": {"r²SCAN+rVV10": 1.15, "HSE06-D3(BJ)": 1.66}, "dipole_e_Å": -0.43, "other_bonds_since_the_reactants": "Mo31–F48 and Mo32–F48 formed"}]}, "structures": {"about": "Positions in Å of the reacting groups and the atoms that hold them, with the vacuum along +z. The minima and saddles are r²SCAN+rVV10's. The slab is periodic in its plane, so two bonded atoms may be printed a cell apart.", "the path's start": "S1 -4.76 11.91 6.05; S4 -3.19 9.20 6.09; S16 -6.36 9.18 6.06; Mo17 -6.36 12.81 7.63; Mo20 -4.81 10.08 7.61; Mo29 -9.53 12.84 7.68; Mo31 -6.36 7.40 7.63; Mo32 -7.90 10.07 7.62; S33 -4.81 11.87 9.19; S36 -3.27 9.18 9.20; S45 -7.90 11.87 9.20; F48 -6.29 9.52 11.05; F49 -6.47 10.21 12.32", "the path's end": "S1 -4.76 11.91 6.05; S4 -3.19 9.20 6.05; S16 -6.36 9.18 6.02; Mo17 -6.37 12.80 7.61; Mo20 -4.78 10.09 7.59; Mo29 -9.52 12.83 7.58; Mo31 -6.35 7.34 7.57; Mo32 -7.93 10.10 7.60; S33 -4.78 11.89 9.16; S36 -3.23 9.18 9.16; S45 -7.90 11.87 9.21; F48 -6.34 9.12 8.78; F49 -6.69 10.86 10.57"}, "run_times": ["search for the step's paths with the learned potential PET-MAD and D3(BJ) (49 atoms): 254 s on 16 vCPUs (AMD EPYC).", "starts for a second search with the learned potential PET-MAD and D3(BJ) (49 atoms): 128 s on 8 vCPUs (AMD EPYC).", "searches for saddles and their ends with a learned potential, and not DFT (49 atoms): 58 s on one shared H100.", "r²SCAN+rVV10 relaxation in VASP, with the learned potential PET-MAD choosing the steps, 5 runs (47 to 49 atoms): 669 to 1,820 s each on 32 vCPUs (AMD EPYC, Intel Xeon).", "r²SCAN+rVV10 single point in VASP, after a rough start in RPBE, 7 runs (47 to 49 atoms): 1,343 to 3,659 s each on 32 vCPUs (AMD EPYC, Intel Xeon).", "r²SCAN+rVV10 relaxation of a molecule in VASP, with the learned potential PET-MAD choosing the steps (2 atoms): 123 s on 8 vCPUs (AMD EPYC).", "r²SCAN+rVV10 single point of a molecule in VASP, after a rough start in RPBE (2 atoms): 95 s on 8 vCPUs (AMD EPYC).", "r²SCAN+rVV10 search for saddles and their ends in VASP, with the learned potential PET-MAD choosing the steps (49 atoms): 3,055 s on 32 vCPUs (AMD EPYC).", "rev-vdW-DF2 single point in VASP, after a rough start in RPBE, 3 runs (47 to 49 atoms): 839 to 1,070 s each on 16 vCPUs (AMD EPYC, Intel Xeon).", "RPBE single point in VASP, after a rough start in RPBE, 3 runs (47 to 49 atoms): 685 to 866 s each on 16 vCPUs (AMD EPYC).", "HSE06-D3(BJ) single point in VASP, after a rough start in RPBE, 3 runs (47 to 49 atoms): 4,076 to 6,144 s each on 32 vCPUs (AMD EPYC, Intel Xeon).", "rev-vdW-DF2 single point of a molecule in VASP, after a rough start in RPBE (2 atoms): 82 s on 8 vCPUs (AMD EPYC).", "RPBE single point of a molecule in VASP, after a rough start in RPBE (2 atoms): 48 s on 8 vCPUs (AMD EPYC).", "HSE06-D3(BJ) single point of a molecule in VASP, after a rough start in RPBE (2 atoms): 30 s on 8 vCPUs (AMD EPYC).", "r²SCAN+rVV10 force constants by finite differences in VASP, 2 runs (47 to 49 atoms): 7,094 to 7,533 s each on 32 vCPUs (AMD EPYC).", "r²SCAN+rVV10 force constants by finite differences in VASP (2 atoms): 323 s on 8 vCPUs (AMD EPYC)."]}